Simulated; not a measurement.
{"formula": "CsYCdSe3", "space_group": "Cmcm", "property": "lattice thermal conductivity", "of": {"temperature_K": 600}, "method": {"name": "the phonons' Boltzmann equation with three-phonon, four-phonon and isotope scattering, and wave-like tunnelling between branches, on forces from r²SCAN+rVV10", "program": "The DFT code, phono3py 4.13 and FourPhonon 1.3, with our own scripts for the force constants", "known_error": "In our test of r²SCAN near 300 K on 7 crystals with such strongly damped phonons, it was typically a factor of 1.4 from the measured value, and mostly too low."}, "notes": ["The conductivity is a mean over directions, for the perfect lattice as it is at 0 K, whether or not that survives to this temperature.", "The force constants were fitted to the forces in 118 randomly displaced supercells, with Born charges found by perturbation theory with r²SCAN.", "The strongest bonds set the cubic forces' share, which says little of a loosely held atom.", "The carriers' medians are weighted by the heat that each mode carries, and that of the free path needn't be the product of the other two. These medians follow whichever modes still carry the heat, so more scattering can raise them.", "The carriers' speed along a direction is only its part that way, and the figures that name no direction are of the mean.", "Branches are counted from the lowest at each wavevector.", "The phonons' mesh has 750 wavevectors, and a listed mode's share of the heat is that of all its equivalent wavevectors together. The modes nearest Γ also stand for the longer waves that the mesh misses, so their shares, and those of the lowest frequencies, depend on the mesh. The four-phonon rates are sampled at random, so the lifetime and share of a mode that is scattered mostly that way can be far off.", "Tunnelling between branches is in the conductivity, and is left out of the shares of the heat and of the medians.", "An element's sites are numbered in the order in which the structure lists them.", "Wavevectors q are in the reciprocal axes of the conventional cell. After ≡ comes the shortest equivalent one.", "The remaining notes are on the crystal's structure and ground state.", "The gap in r²SCAN+rVV10 is typically 20 to 30% too narrow, by our tests."], "caution": "Some of these results are doubtful; see the notes after them.", "values": {"conductivity_W_per_m_K": 0.7, "conductivity_by_axis_W_per_m_K": {"a": 1.0, "b": 0.35, "c": 0.73}, "isotopically_pure_conductivity_W_per_m_K": 0.7, "conductivity_in_100_nm_grains_W_per_m_K": 0.62, "conductivity_by_axis_within_one_100_nm_grain_W_per_m_K": {"a": 0.89, "b": 0.32, "c": 0.67}, "frequency_below_which_heat_is_carried_in_100_nm_grains_cm-1": {"50%": 47, "90%": 147}, "percent_of_heat_by_the_lowest_three_branches_in_100_nm_grains": 44, "lattice_thermal_diffusivity_mm2_per_s": 0.53, "isochoric_heat_capacity_MJ_per_m3_K": 1.32, "heat_carriers": {"median_free_path_nm": 4.4, "median_speed_km_per_s": 1.5, "median_lifetime_ps": 3.4, "percent_of_heat_capacity_that_carries_half_the_heat": 3.1}, "heat_carriers_along_the_best_direction": {"median_speed_km_per_s": 1.3, "median_lifetime_ps": 3.2, "percent_of_heat_capacity_that_carries_half_the_heat": 2.1}, "heat_carriers_along_the_worst_direction": {"median_speed_km_per_s": 0.88, "median_lifetime_ps": 5.0, "percent_of_heat_capacity_that_carries_half_the_heat": 0.67}, "frequency_below_which_heat_is_carried_cm-1": {"50%": 41, "90%": 139}, "percent_of_heat_by_frequency_cm-1": {"0 to 20": 21, "20 to 40": 28, "40 to 60": 19, "60 to 80": 9, "80 to 100": 7, "100 to 120": 4, "120 to 140": 2, "140 to 160": 3, "160 to 180": 2, "over 180": 5}, "percent_of_heat_by_branch": {"1": 11, "2": 18, "3": 20, "4": 5, "5": 4, "6": 4, "7 to 36": 37}, "modes_that_carry_the_most_heat": [{"branch": 3, "at": "q = (1/15, 0, 0)", "equivalent_wavevectors": 2, "frequency_cm-1": 18, "speed_km_per_s": 3.4, "lifetime_ps": 37, "percent_of_heat": 4.2}, {"branch": 2, "at": "q = (0, 0, 1/5)", "equivalent_wavevectors": 2, "frequency_cm-1": 13, "speed_km_per_s": 2.1, "lifetime_ps": 40, "percent_of_heat": 2.0}, {"branch": 2, "at": "q = (1/15, 0, 0)", "equivalent_wavevectors": 2, "frequency_cm-1": 11, "speed_km_per_s": 2.1, "lifetime_ps": 41, "percent_of_heat": 1.8}, {"branch": 3, "at": "q = (0, 1/5, 0)", "equivalent_wavevectors": 2, "frequency_cm-1": 11, "speed_km_per_s": 2.6, "lifetime_ps": 31, "percent_of_heat": 1.5}, {"branch": 2, "at": "q = (1/15, 0, 1/5)", "equivalent_wavevectors": 4, "frequency_cm-1": 18, "speed_km_per_s": 2.1, "lifetime_ps": 17, "percent_of_heat": 1.4}, {"branch": 3, "at": "q = (0, 0, 1/5)", "equivalent_wavevectors": 2, "frequency_cm-1": 23, "speed_km_per_s": 3.3, "lifetime_ps": 10, "percent_of_heat": 1.3}, {"branch": 3, "at": "q = (1/15, 1/5, 0)", "equivalent_wavevectors": 4, "frequency_cm-1": 21, "speed_km_per_s": 3.2, "lifetime_ps": 7.8, "percent_of_heat": 1.3}, {"branch": 3, "at": "q = (1/15, 1/5, 1/5)", "equivalent_wavevectors": 8, "frequency_cm-1": 29, "speed_km_per_s": 2.8, "lifetime_ps": 4.8, "percent_of_heat": 1.2}], "heat_capacity_weighted_anharmonic_linewidth_percent_of_frequency": 4.7, "cubic_forces_at_classical_thermal_displacements_percent_of_harmonic": 30, "four_phonon_percent_of_heat_carrying_phonons_scattering": 24, "tunnelling_percent_of_conductivity": 18}, "structure": {"cell": {"a": 4.247, "b": 15.82, "c": 11.094}, "sites": [["Cs", "4c", 0, 0.2571, 0.25], ["Y", "4a", 0, 0, 0], ["Cd", "4c", 0, 0.5431, 0.25], ["Se", "4c", 0, 0.9407, 0.25], ["Se", "8f", 0, 0.379, 0.5444]], "relaxed_in": "r²SCAN+rVV10", "starting_structure": "a measured one from the Crystallography Open Database"}, "ground_state": {"method": "r²SCAN+rVV10", "program": "dft", "energy_above_hull_meV_per_atom": 0, "magnetic_order": "none"}, "notes_on_the_results": {"notes": ["The conductivity would be 33% higher without four-phonon scattering, and 1% lower in the relaxation-time approximation.", "Our own correction for the longest sound waves, which phono3py's mesh samples poorly, gives 8% of the conductivity.", "The grains' walls are taken to scatter every phonon. The conductivity in grains includes 0.13 W/(m K) of tunnelling, which was calculated again with the walls' scattering added to the modes' widths. The values by axis within one grain include tunnelling.", "Tunnelling isn't calculated again for the mean values without four-phonon scattering and with one isotope of each element, but is held at 0.13 W/(m K).", "By the fitted force constants, the lowest optical mode at Γ is 41 cm⁻¹, with 48% of its kinetic energy on Cs, 29% on Se (20% on Se2) and 18% on Y; and the lowest mode of the waves that double the cell, at the zone-boundary point q = (1, 0, 0) ≡ (0, 1, 0), is 22 cm⁻¹, moving the atoms mostly along c, with 50% of its kinetic energy on Se (29% on Se2 and 21% on Se1), 26% on Cd and 24% on Y. Under 40 cm⁻¹ the fit can be off by tens of cm⁻¹, and can hide a weak instability. A mode can be low because its atoms are heavy, so these shares needn't show which atom is held most loosely.", "At 600 K its phonons are strongly damped. Heat then also shifts their frequencies, which is left out, and can change the value by a third or more.", "A separate calculation of its harmonic spectrum, by frozen waves, found no imaginary mode at its own wavevectors."]}, "run_times": {"this_property": ["Drawing of randomly displaced supercells: 2 s on 4 vCPUs (Intel Xeon).", "r²SCAN+rVV10 single point, 67 runs: from 23 s (48 atoms, 4 k-points) to 3.3 min (60 atoms, 2×2×2 k-mesh) on 4 vCPUs, summing to 69 min.", "r²SCAN+rVV10 single point, 50 runs: from 8 s (48 atoms, 4 k-points) to 76 s (60 atoms, 4 k-points) on 16 vCPUs, summing to 15 min.", "r²SCAN+rVV10 single point, 5 runs (60 atoms, 2×2×2 k-mesh): 3 to 4 s each on one H100 GPU, summing to 18 s.", "r²SCAN DFPT permittivity and Born charges with their ground state (12 atoms, 40 k-points, further k-points of its own for the field's response): 32 s on 16 vCPUs (AMD EPYC).", "phono3py and FourPhonon, phonon Boltzmann transport with three-phonon scattering and randomly sampled four-phonon processes, after a fit of force constants to given forces (12 atoms, 750 three-phonon q-points): 3.7 min on 16 vCPUs (AMD EPYC).", "Together these used 9.8 vCPU-hours and 18 s of an H100."]}}